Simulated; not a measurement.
{"formula": "TiSnNbO6", "space_group": "P-31c", "property": "electric field gradients and quadrupole couplings", "method": {"name": "r²SCAN+U (U = 1.4 eV on Ti)", "program": "dft", "known_error": "In our tests on 74 crystals, none a known magnet or with a U, 83 quadrupole couplings lay typically 10% from the measured ones, but small ones can be far off, and in four salts with nearly degenerate d orbitals Fe's Mössbauer splittings were mostly 1.6 to 3 times too large."}, "notes": ["The gradients are for atoms at rest. Vzz is the tensor's principal value of largest size. A coupling is the size of eQVzz/h, for the isotope's tabulated quadrupole moment Q (Stone, IAEA, INDC(NDS)-0833, 2021).", "Spin–orbit coupling is left out, which can move the gradients at and beside Sn. In our tests it moved some heavy elements' by next to nothing, and Bi's in Bi₂Se₃ by over half."], "caution": "Some of these results are doubtful; see the notes after them.", "values": {"sites": {"Ti": {"Vzz_1e21_V_per_m2": 0.91, "asymmetry": 0.0, "isotope": "49Ti", "quadrupole_coupling_size_MHz": 5.45, "highest_NQR_line_MHz": 1.17}, "Sn": {"Vzz_1e21_V_per_m2": -1.16, "asymmetry": 0.0}, "Nb": {"Vzz_1e21_V_per_m2": 4.21, "asymmetry": 0.0, "Vzz_axis": "along c", "isotope": "93Nb", "quadrupole_coupling_size_MHz": 32.6, "highest_NQR_line_MHz": 5.43}, "O": {"Vzz_1e21_V_per_m2": 6.89, "asymmetry": 0.4, "isotope": "17O", "quadrupole_coupling_size_MHz": 4.26, "highest_NQR_line_MHz": 1.24}}}, "structure": {"cell": {"a": 5.108, "c": 9.145}, "sites": [["Ti", "2c", "1/3", "2/3", 0.25], ["Sn", "2b", 0, 0, 0], ["Nb", "2d", "2/3", "1/3", 0.25], ["O", "12i", 0.0031, 0.3475, 0.1313]], "relaxed_in": "r²SCAN+U (U = 1.4 eV on Ti)", "starting_structure": "a calculated one from the Alexandria database"}, "ground_state": {"method": "r²SCAN+U", "program": "dft", "energy_above_hull_meV_per_atom": 108, "magnetic_order": "none"}, "notes_on_the_results": {"notes": ["By Löwdin's projections, Nb's d orbitals hold 3.10 electrons, and dxy + dx²−y² − (dxz + dyz)/2 − dz² is +0.07, with z along the axis of Vzz. These counts move charge from anions to cations, so they compare only between sites with like neighbours, and to about 0.03 electron. A positive imbalance makes Vzz more positive, but uneven p orbitals, which aren't counted, often outweigh it.", "At Ti, Sn and O, a coarser mesh of k-points may change the gradient by up to a quarter, or by 0.04 × 10²¹ V/m² where it is small.", "The remaining notes are on the crystal's structure and ground state.", "The crystal comes out as a metal with its U, which suits insulators: a U favours moments, and an order of charges or orbitals that would open a gap can be missed."]}, "run_times": {"this_property": ["r²SCAN+U single point with electric field gradients, 2 runs (18 atoms): 13 s (600 k-points) and 14 s (1,183 k-points) on 16 vCPUs (AMD EPYC).", "r²SCAN+U single point (18 atoms, 600 k-points): 15 s on 16 vCPUs (AMD EPYC).", "Together these used 11 vCPU-minutes."]}}